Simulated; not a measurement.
{"formula": "Cd3ZnTe4", "space_group": "P-43m", "property": "barrier to an atom's migration", "of": {"atom": "Te", "mechanism": "interstitial", "path": "the easiest"}, "method": {"name": "HSE06 in a supercell, on paths from nudged elastic bands in the learned potential PET-MAD", "program": "The DFT code, with UPET 0.3.1 and ASE 3.30 for the paths", "known_error": "In our tests on 21 barriers of charged defects in insulators, nearly all of them vacancies, HSE06 missed the measured one by 0.16 eV on average and was too low in 17, where r²SCAN missed by 0.13 eV; none of those defects was neutral."}, "notes": ["The barrier is the least energy, above the lowest form of one isolated interstitial, at which the hops that were found join into an endless path. The energy to make the interstitial, its binding to other defects, and zero-point motion are left out.", "The supercell has 64 atoms and repeats every 12.8 Å, with the crystal's lattice held. The supercell is neutral, but its interstitial may pass charge to the crystal's bands, and a real one may be charged. The lattice is r²SCAN+rVV10's, and HSE06's own could give another barrier. Nothing is added to HSE06 for the dispersion forces that the ground state's method has.", "The potential's own values, the hops' lengths and the size corrections come from structures that the learned potential PET-MAD relaxed and DFT didn't. The potential was trained on r²SCAN.", "Each energy has its own size correction, for the strain between the defect and its periodic copies, which the potential finds in a cell of 256 atoms.", "HSE06 samples the supercell's whole zone with one special k-point.", "For such a defect a potential can be much farther from DFT than for a simple ion in a salt.", "Fixed settings of the search for hops, unless a run says otherwise: BFGS relaxes the defect's forms to 0.015 eV/Å or for 150 steps, whichever comes first. A band starts with 5 to 9 images between its ends, and has springs of 1 eV/Å² and the improved tangent. FIRE moves it to 0.3 eV/Å or for 25 steps, and then, with its top image climbing and looser limits for the others, to 0.04 eV/Å or for 80 steps. A band that passes a resting place is split there. A top image that hasn't settled is then moved on its own, by BFGS. A hop is given up if its ends relax to other places, if over 0.12 eV/Å is left on its top image, or if an atom jumps over 2.2 Å between images. In a larger cell BFGS relaxes each form and saddle to 0.01 eV/Å or for 110 steps, with a saddle kept from moving along its band. Any band still running 120 minutes into the search is stopped, and so is any relaxation at 180 minutes.", "Fixed settings of DFT's correction of a hop: it takes up to 10 quasi-Newton steps, which start from the potential's force constants and move no atom over 0.2 Å. They end once the next is predicted to change the energy by under 0.02 eV, or 0.06 after the last that is allowed, and that change is added. A saddle whose first forces reach 0.15 eV/Å (rms) is also tested by a step off it, if any step is left. HSE06 takes its own such steps after the semilocal functional's, from that one's geometry and force constants wherever it has settled the cell.", "The values leave out spin–orbit coupling.", "The remaining notes are on the crystal's structure and ground state.", "The gap in r²SCAN+rVV10 is typically 20 to 30% too narrow, by our tests.", "With spin–orbit coupling a gap in r²SCAN+rVV10 is usually too narrow, so it needn't be nearer the real one than the gap without."], "caution": "Some of these results are doubtful; see the notes after them.", "structure": {"cell": {"a": 6.406}, "sites": [["Cd", "3c", 0, 0.5, 0.5], ["Zn", "1a", 0, 0, 0], ["Te", "4e", 0.2393, 0.2393, 0.2393]], "relaxed_in": "r²SCAN+rVV10", "starting_structure": "an ordered model of a disordered alloy, made by putting other elements into a structure from the Materials Project or the Crystallography Open Database and relaxing it with the learned potential PET-OMat"}, "values": {"barrier_eV": 0.3, "path_crosses_the_crystal": "along ⟨110⟩, or along a like direction in a separate row", "hops_calculated_in_DFT": [{"between": "form A and form A", "atoms_move_by_Å": [1.85, 1.41, 1.41], "saddle_above_the_lowest_form_eV": 0.3}], "neighbours_of_the_atom_that_moves_farthest": {"at_the_limiting_saddle": "1 Cd at 2.66 Å and 2 Te at 2.95 Å", "nearest_other_atom_there": "Cd at 3.53 Å", "nearest_Cd_there_had_they_not_moved": "1.95 Å"}, "size_correction_in_the_barrier_eV": 0.0, "by_the_learned_potential_alone": {"barrier_eV": 0.36, "energies_along_the_limiting_hop_without_size_correction_eV": [0.0, 0.11, 0.29, 0.36, 0.28, 0.09, 0.0], "limiting_hop_bows_by_Å": 0.2}}, "ground_state": {"method": "r²SCAN+rVV10", "program": "dft", "energy_above_hull_meV_per_atom": 8, "magnetic_order": "none"}, "notes_on_the_results": {"notes": ["As the potential relaxes it, without DFT, the interstitial can rest in several forms. Form A is a pair of Te atoms 2.79 Å apart, in place of one on a site of Te. Form B, which is 0.36 eV higher, is a pair of Te atoms 2.71 Å apart, in place of one on a site of Te.", "The path also needs 1 other kind of hop, with a lower saddle, which this calculation left to the potential. The path that was followed crosses the crystal along ⟨110⟩. With other hops, which only the potential followed here and puts no higher than the limiting one, a path crosses the crystal in all three directions.", "For comparison, r²SCAN+rVV10 by the DFT code puts the limiting saddle 0.30 eV above the same form of the interstitial, with the same correction for the cell's size, where HSE06 has 0.30. The semilocal functional's forces were already small for the interstitial and the saddle, which it left as the potential had relaxed them.", "The interstitial and the saddle were both started with a spin, and ended with none.", "On the interstitial as the potential had relaxed it, HSE06 found forces of 0.06 eV/Å (rms), and took 1 step, which moved atoms by up to 0.04 Å. On the saddle as the potential had relaxed it, HSE06 found forces of 0.06 eV/Å (rms), and took 1 step, which moved atoms by up to 0.06 Å.", "HSE06's barrier was sought only for the easiest path. In the semilocal functional, the easiest path takes 0.30 eV, and joining hops into one network in all three directions takes 0.34 eV, by a calculation that rests partly on structures which only the potential relaxed.", "In the supercell the potential has 0.36 eV for the saddle that limits its own easiest path, and on the same structures, with no atom moved, a second potential, PET-OMat, has 0.27 eV.", "The search follows a limited number of forms and hops, and can miss a lower path. Of 40 candidate hops, 8 were followed to a saddle, and 2 of those proved to be several hops in a row."]}, "run_times": {"this_property": ["HSE06 single point (8 atoms, 3×3×3 k-mesh): 12 s on 16 vCPUs (AMD EPYC).", "HSE06 single point, 4 runs (65 atoms, 1 k-point, spin-polarised): 3.0 to 3.5 min each on 32 vCPUs (AMD EPYC), summing to 13 min.", "The learned potential PET-MAD, relaxations and nudged elastic bands for an interstitial's hops (65 atoms, at least 8 paths, minima and saddles relaxed again with 257 atoms): 6.8 min on 16 vCPUs (AMD EPYC).", "The learned potential PET-MAD, finite-difference Hessian to precondition DFT's steps, 2 runs (65 atoms): 43 to 48 s each on 4 vCPUs (Intel Xeon).", "r²SCAN+rVV10 single point, 2 runs (65 atoms, 1 k-point, spin-polarised): 25 to 35 s each on 16 vCPUs (AMD EPYC).", "Together these used 9.2 vCPU-hours."]}}